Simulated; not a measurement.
{"formula": "SrPt3Cu2", "space_group": "P6/mmm", "property": "orbital make-up of the electronic states", "method": {"name": "r²SCAN, with Löwdin's projections of the states", "program": "our DFT code", "known_error": "In our tests on 61 crystals, our DFT code and VASP agreed within 0.05 eV on a centre and 1 point on a share nine times in ten, but another choice of orbitals often changes a share by 10 to 60% of itself, and typically moves a centre by 0.1 eV, or by 0.3 for an early metal's d and 0.7 for a metal's p."}, "notes": ["Our DFT code projects the states on free atoms' orbitals, made orthogonal by Löwdin's method, and our own script averages over energy, so counts and shares are approximate.", "A shell's centre is the mean energy of the middle 80% of its filled states, over all its element's atoms, and its marks are the means around their 10% and 90% points. Its count includes its share of the bonds, so a formally empty shell has one too.", "Energies are from the Fermi level, and states are counted down to −12 eV. A shell may have gaps between its marks, so its centre is a mean and needn't be a level. Weight in a distant band can pull a mark far out, and the centre too.", "Densities of states are of both spins, and are converged to about 5%, except beside narrow peaks and in dips. Those at the Fermi level are averaged over about 0.1 eV, so beside a steep edge they take in its tail.", "The rest of the states lies in shells that aren't named, such as most elements' outer s, or in no orbital, as between the atoms. Most metals' empty p shells aren't projected on, so their neighbours' counts and shares take in part of that weight.", "The empty d shell of Sr is projected on for the shares, and not for the counts.", "The d shell of Sr is wide enough to take in part of the neighbours' states, so its weight at the Fermi level can be too high.", "These states are calculated without spin–orbit coupling, which would split Pt 5d."], "structure": {"cell": {"a": 5.424, "c": 4.098}, "sites": [["Sr", "1a", 0, 0, 0], ["Pt", "3g", 0.5, 0, 0.5], ["Cu", "2c", "1/3", "2/3", 0]], "relaxed_in": "r²SCAN", "starting_structure": "a calculated one from the Open Quantum Materials Database"}, "values": {"filled_shells": {"Pt 5d": {"electrons_per_atom": 9.2, "centre_eV": -3.03, "lower_mark_eV": -5.1, "upper_mark_eV": -0.9}, "Cu 3d": {"electrons_per_atom": 9.8, "centre_eV": -2.47, "lower_mark_eV": -4.1, "upper_mark_eV": -1.2}}, "states_at_the_fermi_level_per_eV_per_atom": 0.45, "mean_states_per_eV_per_atom_in_ranges_from_the_fermi_level": {"−1.5 to 0 eV": 1.05, "−0.3 to 0 eV": 0.7, "0 to 0.3 eV": 0.32, "0 to 1.5 eV": 0.31}, "shares_at_the_fermi_level_percent": {"Pt 5d": 59, "Cu 3d": 19, "Sr 4d": 3, "the rest": 19}, "states_at_the_fermi_level_per_eV_per_atom_of_its_element": {"Sr 4d": 0.09, "Pt 5d": 0.54, "Cu 3d": 0.26}}, "ground_state": {"method": "r²SCAN", "program": "our DFT code", "energy_above_hull_meV_per_atom": 0, "magnetic_order": "none"}, "notes_on_the_results": {"notes": ["Within 1.5 eV of the Fermi level the density of states, per eV and atom and averaged over about 0.1 eV, is highest (2.44) at the lower end of that range. Within 1.5 eV of the Fermi level it is lowest (0.26) at +1.35 eV."]}, "run_times": {"this_property": ["Our DFT code, r²SCAN single point with density of states, 2 runs (6 atoms, 576 k-points, 3,136-point k-mesh for the density of states): 28 to 36 s each on 4 vCPUs (AMD EPYC).", "Of these, the runs added for the analysis of the shells (methods run: r²SCAN) used 2.4 vCPU-minutes.", "Of these, the runs added for the analysis of the Fermi level (methods run: r²SCAN) used 1.9 vCPU-minutes.", "A calculation may also rest on runs that weren't added for it."]}}